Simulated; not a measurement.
{"formula": "CsK2Mn3(P2O7)2Cl", "space_group": "P2/c", "property": "altermagnetism and spin splitting", "method": {"name": "r²SCAN+U (U = 1.7 eV on Mn)", "program": "dft", "known_error": "Its classing of a given order agreed with a second analysis for all 137 antiferromagnets in our tests, so it is as sure as the calculated order and structure."}, "notes": ["The remaining notes are on the crystal's structure and ground state.", "In our tests on oxides of divalent Mn or Ni, the gap in r²SCAN with a U was mostly too narrow, by up to 1.8 eV.", "r²SCAN+U can choose the wrong magnetic order, or give one to a crystal that really has none."], "values": {"is_altermagnet": false, "largest_spin_moment_within_a_sphere_μB": 4.26}, "structure": {"cell": {"a": 7.619, "b": 5.386, "c": 18.998, "beta": 100.96}, "sites": [["Cs", "2e", 0, 0.2037, 0.25], ["K", "4g", 0.4152, 0.223, 0.0849], ["Mn", "2f", 0.5, 0.7171, 0.25], ["Mn", "4g", 0.1085, 0.2127, 0.4603], ["P", "4g", 0.0947, 0.3104, 0.6267], ["P", "4g", 0.2905, 0.2822, 0.9014], ["O", "4g", 0.0907, 0.118, 0.5661], ["O", "4g", 0.0958, 0.2806, 0.8474], ["O", "4g", 0.0984, 0.426, 0.0979], ["O", "4g", 0.2291, 0.2568, 0.6932], ["O", "4g", 0.29, 0.4977, 0.4515], ["O", "4g", 0.3003, 0.0368, 0.9419], ["O", "4g", 0.427, 0.3017, 0.854], ["Cl", "2f", 0.5, 0.2193, 0.25]], "relaxed_in": "r²SCAN+U (U = 1.7 eV on Mn)", "starting_structure": "a measured one from the Crystallography Open Database"}, "ground_state": {"method": "r²SCAN+U", "program": "dft", "energy_above_hull_meV_per_atom": 0, "magnetic_order": "antiferromagnetic"}, "notes_on_the_results": {"notes": ["In the calculated order, spins are opposed in all of the Mn2–Mn2 pairs at 3.35 Å and in none at 3.94 Å. An element's sites are numbered as they come in the structure. The real crystal's pattern can be another.", "It isn't an altermagnet, since a translation takes one spin's atoms to the other's, which makes the two spins' bands the same at every k-point. None of the orders that were searched is one."]}}